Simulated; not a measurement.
{"molecule": "Se(SiMe3)Cl", "what": "The cross section and rate for the ionisation of chloro(trimethylsilyl)selenium by electrons, with its polarisability, in the gas", "formula": "C3H9ClSeSi", "ligands": {"SiMe3": "trimethylsilyl"}, "about": "Each species is calculated as one molecule in vacuum, in its lowest form found. Molecules are chosen to fill series, and some have never been made.", "series": ["The ions of M(SiMe3)Cl, in the gas", "The ions of SeClX, in the gas", "The ions of Se(SiMe3)X, in the gas", "The ions of Se(SiMe3)₂₋ₙClₙ, in the gas"], "method": {"structure": "The lowest form found of the neutral, a singlet, from starts that the learned potential OrbMol-v2 proposed. It was relaxed in ωB97X-D3(BJ), in PySCF.", "cross_section": "The binary-encounter-Bethe (BEB) model of Kim and Rudd (Phys. Rev. A 50, 3954), a formula with no fitted constant, on the binding and kinetic energies of Hartree–Fock orbitals from PySCF 2.15.1. Those are in def2-TZVP. The level with the largest share (95%) of the orbital that ωB97X-D3(BJ)'s ion lacks is moved to ωB97M-V's vertical ionisation energy, as is any that lies above that, and the others keep Hartree–Fock's energies, which are often too deep. The rates depend strongly on those levels, so they're rougher than the peak. It's the total over all the ions that a collision gives, but leaves out excitation followed by autoionisation. Orbitals of like energies are listed together. Atoms beyond Ne have that basis uncontracted, and SBKJC core potentials, after Huo and Kim (Chem. Phys. Lett. 319, 576). Ionisation from those cores is left out.", "on_G₀W₀'s_levels": "The same sum, on ωB97X-D3(BJ)'s orbitals in that basis, with their binding energies from PySCF's G₀W₀ (density-fitted, by analytic continuation), and with no level moved. Each estimates a band of the photoelectron spectrum, without spin–orbit coupling, though beyond about 20 eV a real band often breaks up into satellites. Levels that DFT puts deeper than 40 eV only keep DFT's energies, and are marked so. A level's make-up is Löwdin's, in the free atoms' orbitals.", "dipole_and_polarisability": "ωB97M-V without its VV10 term, in PySCF, with all electrons in x2c-TZVPPall and diffuse functions. The polarisability is the electronic part alone, from the dipole in small static fields."}, "checks_against_measurements": ["On 13 measured peak cross sections of main-group molecules (etchants, CO2 and halides of Si, Ga, Ge and Sn), BEB on Hartree–Fock's levels is off by a mean of 1.54 Å² (20.6%), and it misses the limits that were set beforehand (20% in values, 50% in their differences, and 85% of those with the right sign). Its mean signed error is -9.8%, and its largest is 3.71 Å². Its differences between related molecules are 38% off, and 10 of the 11 that are clearly not zero have the right sign. On those 13, BEB on G₀W₀'s levels is off by 22.7%, and misses the limits too. On 7 more (alcohols, oxides of nitrogen and C2H2), which are too few to judge, the two are off by 12.5% and 20.6%, or 16.1% and 19.5% with a rough value for SiMe4.", "The rates, and the cross sections away from the peak, aren't checked.", "On 240 measured photoelectron bands up to 20 eV, of 50 small closed-shell molecules with no metal (matched in order), G₀W₀ is off by a mean of 0.24 eV (1.6%) and at most 1.0 eV, which passes the limit of 3% that was set beforehand. On 58 measured first bands of closed shells, many with heavy atoms, G₀W₀ is off by a mean of 0.15 eV (1.3%) and at most 0.5 eV, which passes the limit of 3% that was set beforehand. Radicals' aren't checked.", "On 16 measured polarisabilities (of hydrides, halides, three metallocenes and OsO4), ωB97M-V is off by a mean of 0.31 Å³ (3.6%), which passes the limit of 6% that was set beforehand, as do its trends. It had no case like this one, so this counts as unchecked."], "vertical_ionisation_energy_eV": {"ωB97M-V": 8.64, "PBE0-D3(BJ)": 8.51, "r²SCAN-D4": 8.43, "B2GP-PLYP-D3(BJ)": 8.61, "CCSD(T)": 8.71}, "Hartree–Fock_orbitals_[binding_eV,kinetic_eV,electrons]": [[9.2, 19.1, 2, "moved to the ionisation energy"], [10.6, 21.4, 2], [12.3, 28.0, 4], [13.2, 21.9, 4], [13.8, 21.8, 2], [14.8, 26.7, 2], [15.2, 25.2, 4], [15.8, 23.3, 6], [17.4, 19.3, 2], [24.0, 15.0, 2], [25.5, 33.0, 4], [26.8, 27.0, 2], [30.0, 12.9, 2], [305.2, 435.9, 6]], "BEB_cross_section_Å²": {"10 eV": 0.348, "12 eV": 1.04, "15 eV": 2.92, "20 eV": 7.47, "30 eV": 13.6, "50 eV": 18.3, "70 eV": 18.9, "100 eV": 18.0, "200 eV": 13.8, "500 eV": 7.87, "1000 eV": 4.71}, "its_peak": {"eV": 68, "Å²": 18.9}, "BEB_rate_coefficient_for_Maxwellian_electrons_m³_per_s": {"kT = 2 eV": {"value": 6e-16, "with_the_methods'_highest_and_lowest_ionisation_energies": [5.8e-16, 6.6e-16]}, "kT = 3 eV": {"value": 4.4e-15, "with_the_methods'_highest_and_lowest_ionisation_energies": [4.3e-15, 4.6e-15]}, "kT = 5 eV": {"value": 2.7e-14, "with_the_methods'_highest_and_lowest_ionisation_energies": [2.7e-14, 2.8e-14]}, "kT = 10 eV": {"value": 1.4e-13, "with_the_methods'_highest_and_lowest_ionisation_energies": [1.4e-13, 1.4e-13]}}, "on_G₀W₀'s_levels": {"G₀W₀_levels_[binding_eV,kinetic_eV,electrons,make-up]": [[8.8, 19.8, 2, "75% Se 4p"], [10.1, 22.1, 2, "42% Se 4p, 34% Cl 3p"], [11.4, 28.6, 4, "62% C 2p"], [12.3, 22.0, 4, "62% Cl 3p"], [13.2, 22.4, 2, "46% Cl 3p, 25% Se 4p"], [13.9, 27.3, 2, "59% C 2p, 39% H 1s"], [14.3, 25.4, 4, "57% C 2p, 34% H 1s"], [14.7, 23.9, 4, "57% C 2p, 32% H 1s"], [15.0, 22.5, 2, "53% C 2p, 29% H 1s"], [16.0, 19.5, 2, "44% C 2p, 22% Si 3s"], [20.9, 16.4, 2, "55% Se 4s"], [22.4, 33.9, 4, "52% C 2s, 37% H 1s"], [23.4, 26.2, 2, "43% C 2s, 28% H 1s"], [25.6, 12.7, 2, "69% Cl 3s"], [279.2, 435.5, 6, "99% C 1s", "DFT's"]], "BEB_cross_section_Å²": {"10 eV": 0.297, "12 eV": 1.18, "15 eV": 3.69, "20 eV": 8.89, "30 eV": 15.7, "50 eV": 20.5, "70 eV": 21.1, "100 eV": 19.9, "200 eV": 15.1, "500 eV": 8.54, "1000 eV": 5.1}, "its_peak": {"eV": 65, "Å²": 21.1}, "BEB_rate_coefficient_for_Maxwellian_electrons_m³_per_s": {"kT = 2 eV": 6.9e-16, "kT = 3 eV": 5.2e-15, "kT = 5 eV": 3.2e-14, "kT = 10 eV": 1.6e-13}, "agreement": "Its first level, at 8.77 eV, is 1% above ωB97M-V's vertical ionisation energy without its spin–orbit shift. Its peak is 11% above that on Hartree–Fock's levels, and its rate at kT = 3 eV is 19% above theirs."}, "in_ωB97M-V": {"dipole_moment_D": 2.92, "mean_polarisability_Å³": 15.9}, "atoms_in_ωB97X-D3(BJ)_Å": "Se 0.000 0.000 0.000; C 1.535 -0.597 2.959; Si 1.445 0.710 1.637; C 0.649 2.284 2.252; C 3.112 1.017 0.870; H 2.250 -0.300 3.744; H 1.870 -1.554 2.533; H 0.550 -0.754 3.425; H 1.265 2.722 3.055; H -0.355 2.094 2.662; H 0.563 3.032 1.449; H 3.490 0.103 0.388; H 3.056 1.809 0.109; H 3.839 1.323 1.641; Cl 1.142 -1.778 -0.502", "run_times": ["ωB97X-D3(BJ) relaxations of a neutral species, with its vibrations, and its single points in four functionals and with spin–orbit coupling, and its ions at that structure, its Hartree–Fock orbitals and its dipole in small fields, in PySCF (15 atoms): 794 s on 8 vCPUs (AMD EPYC).", "ωB97X-D3(BJ) single points of a neutral and its cation, with the neutral's Hartree–Fock orbitals and G0W0 levels, in PySCF (15 atoms): 119 s on 4 vCPUs (Intel Xeon)."]}